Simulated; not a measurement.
{"material": "3 layers of WSi₂N₄, stacked as AbBcBbA BaAcAaB AbBcBbA", "series": ["3 layers of WSi₂N₄: the stacking changes"], "method": "Plane-wave PAW DFT in VASP, with static nuclei and a dipole correction, for a free-standing stack. It's relaxed in r²SCAN+rVV10 at 550 eV and 15×15 k-points, and again in each of rev-vdW-DF2, optB86b-vdW and LDA, on that method's own lattice. The lattice is the lone layer's. HSE06-D3(BJ) gives single points on the r²SCAN+rVV10 structures, at 450 eV and 6×6 k-points. Levels are generalised Kohn–Sham ones, on the mesh and the lines of symmetry, or for HSE06 on its mesh and at the main method's edges and valleys. Spin–orbit coupling is left out unless it's named, and starts with spin were tried in r²SCAN+rVV10. Each layer's type of structure is assumed, and it may never have been made in that form. The stacking is chosen, and keeps its threefold symmetry. It needn't be the lowest. The FFT grids are set by hand, so that compared runs share them, and VASP warns wherever one is under its accurate size.", "definitions": "A stacking's letters are its planes' sites from the bottom, with capitals for the anions and a space between layers. Two layers are parallel if the sites run the same way from the first plane of each to its second. The binding energy is against the layers alone on the same lattice, per area of one interface, and a spacing is between the facing planes of atoms. The potential's step is the electrostatic potential in the vacuum above less that below, and so is positive where the dipole points up. An electron's vacuum level is that much higher below than above. The polarisation is the dipole per area, which is ε₀ times the step. The moved electrons are those that cross the middle of a gap as the layers are put together.", "known_errors": ["Against measurements, r²SCAN+rVV10's mean absolute error, as a share of their mean, is 16% for the steps of BN's and four dichalcogenides' parallel stacks of 2 to 6 layers (chiefly Wang et al., arXiv:2108.07659, and Cao et al., arXiv:2407.20303; 14 values, mostly too low; 18% in changes between like cases, with 13 of 16 the right way; mark met); 0.3% for hexagonal layers' lattice constants, against their bulk crystals' (11 values, mostly too high; 2.2% in changes between like cases, with 53 of 53 the right way; mark met); 1.6% for the distances between layers' middles, against their bulk crystals' (13 values, mostly too high; 3.4% in changes between like cases, with 67 of 67 the right way; mark met). The marks are our own, and were set beforehand.", "r²SCAN+rVV10's steps are 10% off measured ones in bilayers and 20% in thicker stacks, for BN and dichalcogenides. It puts MoS₂'s above those of WS₂, MoSe₂ and WSe₂, where the one study of all four puts it lowest.", "The LDA has no long-range dispersion. Its binding energies in an early sample of bilayers differ from r²SCAN+rVV10's by 34% (144 cases, mostly below, and 50% at worst).", "Band edges and gaps weren't checked against measurements. These methods' gaps, HSE06's included, are usually under a free layer's quasiparticle gap."], "layers": [{"layer": "WSi₂N₄", "structure": "of MoSi₂N₄'s type", "r²SCAN+rVV10": {"own_lattice_constant_A": 2.895, "strain_percent": 0.0, "size_of_its_own_step_V": 0.0}}], "each_layer_against_the_one_below": ["antiparallel", "antiparallel"], "lattice_constant_A": {"r²SCAN+rVV10": 2.895, "rev-vdW-DF2": 2.909, "optB86b-vdW": 2.908, "LDA": 2.885}, "binding_energy_meV_per_A2": {"r²SCAN+rVV10": 30.2, "LDA": 12.71}, "spacings_from_the_bottom_A": {"r²SCAN+rVV10": [2.897, 2.897], "rev-vdW-DF2": [2.892, 2.892], "optB86b-vdW": [2.886, 2.886], "LDA": [2.85, 2.85]}, "potential's_step_mV": {"r²SCAN+rVV10": 0.0, "rev-vdW-DF2": 0.0, "optB86b-vdW": 0.0, "LDA": 0.0, "HSE06-D3(BJ)": 0.0}, "methods_agree_on_its_sign": "too small to tell", "polarisation_pC_per_m": {"r²SCAN+rVV10": 0.0, "rev-vdW-DF2": 0.0, "optB86b-vdW": 0.0, "LDA": 0.0, "HSE06-D3(BJ)": 0.0}, "rise_of_the_mean_potential_at_the_atoms_from_each_layer_to_the_next_mV": {"r²SCAN+rVV10": [6.1, -6.1], "rev-vdW-DF2": [5.4, -5.4], "rev-vdW-DF2 with spin–orbit coupling": [5.4, -5.4], "optB86b-vdW": [5.3, -5.3], "LDA": [6.1, -6.1], "HSE06": [5.9, -5.9]}, "electrons_moved_up_across_each_gap_1e12_per_cm2": {"r²SCAN+rVV10": [0.0, 0.0]}, "gap_eV": {"r²SCAN+rVV10": 2.184, "rev-vdW-DF2": 2.002, "rev-vdW-DF2 with spin–orbit coupling": 1.975, "optB86b-vdW": 2.006, "LDA": 1.985, "HSE06": 2.665}, "valence_and_conduction_edges_against_the_vacuum_above_eV": {"r²SCAN+rVV10": [-5.146, -2.961], "rev-vdW-DF2": [-5.279, -3.277], "rev-vdW-DF2 with spin–orbit coupling": [-5.295, -3.319], "optB86b-vdW": [-5.24, -3.234], "LDA": [-5.265, -3.28], "HSE06": [-5.491, -2.826]}, "their_places": {"r²SCAN+rVV10": ["Γ, with 22%, 56% and 22% on the layers from the bottom", "K, with 7%, 85% and 7% on the layers from the bottom"], "rev-vdW-DF2 with spin–orbit coupling": ["Γ, with 22%, 57% and 22% on the layers from the bottom", "K, with 33%, 33% and 33% on the layers from the bottom"], "HSE06": ["Γ, with 22%, 56% and 22% on the layers from the bottom", "K, with 11%, 78% and 11% on the layers from the bottom"]}, "r²SCAN+rVV10_structure": {"cell_A": [[2.5073, -1.4476, 0.0], [2.5073, 1.4476, 0.0], [0.0, 0.0, 42.0]], "fractional_positions": {"N": "0.0000 0.0000 0.1826; 0.3333 0.3333 0.2356; 0.3333 0.3333 0.2954; 0.0000 0.0000 0.3483; 0.3333 0.3333 0.4172; 0.0000 0.0000 0.4701; 0.0000 0.0000 0.5299; 0.3333 0.3333 0.5828; 0.0000 0.0000 0.6517; 0.3333 0.3333 0.7046; 0.3333 0.3333 0.7644; 0.0000 0.0000 0.8174", "Si": "0.3333 0.3333 0.1943; 0.3333 0.3333 0.3366; 0.0000 0.0000 0.4288; 0.0000 0.0000 0.5712; 0.3333 0.3333 0.6634; 0.3333 0.3333 0.8057", "W": "0.6667 0.6667 0.2655; 0.6667 0.6667 0.5000; 0.6667 0.6667 0.7345"}}, "run_times": ["r²SCAN+rVV10 relaxation in VASP, 3 runs (7 atoms): 162 to 227 s each on 16 vCPUs (AMD EPYC).", "r²SCAN+rVV10 relaxation in VASP (21 atoms): 1,396 s on 32 vCPUs (Intel Xeon).", "r²SCAN+rVV10 single point and bands in VASP (21 atoms): 649 s on 32 vCPUs (AMD EPYC).", "rev-vdW-DF2 relaxation in VASP, 2 runs (7 atoms): 110 to 322 s each on 8 vCPUs (AMD EPYC).", "rev-vdW-DF2 relaxation in VASP (21 atoms): 361 s on 32 vCPUs (AMD EPYC).", "rev-vdW-DF2 single point and bands in VASP (21 atoms): 298 s on 32 vCPUs (AMD EPYC).", "rev-vdW-DF2 single point and bands with spin–orbit coupling in VASP (21 atoms): 2,293 s on 32 vCPUs (AMD EPYC).", "optB86b-vdW relaxation in VASP, 2 runs (7 atoms): 127 to 283 s each on 8 vCPUs (AMD EPYC).", "optB86b-vdW relaxation in VASP (21 atoms): 885 s on 32 vCPUs (AMD EPYC).", "optB86b-vdW single point and bands in VASP (21 atoms): 340 s on 32 vCPUs (AMD EPYC).", "LDA relaxation in VASP, 2 runs (7 atoms): 108 to 152 s each on 8 vCPUs (AMD EPYC).", "LDA relaxation in VASP (21 atoms): 265 s on 32 vCPUs (Intel Xeon).", "LDA single point and bands in VASP (21 atoms): 437 s on 32 vCPUs (Intel Xeon).", "r²SCAN+rVV10 single points with spin in VASP (21 atoms): 2,819 s on 32 vCPUs (Intel Xeon).", "r²SCAN+rVV10 single points of the layers, together and alone, in VASP (21 atoms): 465 s on 32 vCPUs (Intel Xeon).", "HSE06-D3(BJ) single point in VASP (21 atoms): 2,710 s on 32 vCPUs (AMD EPYC)."]}